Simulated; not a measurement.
{"formula": "Rb3LiMg2Cl8", "space_group": "P-3m1", "property": "band gap", "method": {"name": "HSE06, without phonons or spin–orbit coupling, but for the values that name the coupling", "program": "dft"}, "values": {"band_gap_eV": 6.41, "gap_type": "direct", "valence_top_at": "Γ", "conduction_bottom_at": "Γ", "least_direct_gap_eV": 6.41, "band_gap_with_spin_orbit_eV": 6.4}, "structure": {"cell": {"a": 7.053, "c": 9.092}, "sites": [["Rb", "1a", 0, 0, 0], ["Rb", "2d", "1/3", "2/3", 0.3807], ["Li", "1b", 0, 0, 0.5], ["Mg", "2d", "1/3", "2/3", 0.7901], ["Cl", "2d", "1/3", "2/3", 0.0403], ["Cl", "6i", 0.1619, 0.8381, 0.6779]], "relaxed_in": "r²SCAN+rVV10", "starting_structure": "a calculated one from the Alexandria database"}, "ground_state": {"method": "r²SCAN+rVV10", "program": "dft", "energy_above_hull_meV_per_atom": 60, "band_gap_eV": 5.69, "magnetic_order": "none"}, "notes_on_the_results": {"notes": ["The gap with spin–orbit coupling is HSE06's, less the 0.01 eV that the coupling takes from the gap in r²SCAN on this structure."], "on_the_method": {"known_error": "In our tests on 19 halides to which it gave over 6 eV, HSE06 was 2 eV narrower than the measured gap on average."}}, "run_times": {"this_property": ["HSE06 single point with band energies (14 atoms, 18 k-points, bands at 2 k-points): 21 s on 16 vCPUs (Intel Xeon).", "r²SCAN single point, 2 runs (14 atoms): 9 s (36 k-points) and 18 s (108 k-points) on 4 vCPUs (Intel Xeon).", "r²SCAN single point with band energies, 2 runs (14 atoms, 36 k-points): 5 s (bands at 4 k-points) and 16 s (bands at 24 k-points) on 4 vCPUs (Intel Xeon).", "r²SCAN+SOC single point with band energies (14 atoms, 36 k-points, with a search for the band edges over many further k-points): 12 s on 16 vCPUs (Intel Xeon).", "Together these used 12 vCPU-minutes.", "Of these, the runs added for a study of the band edges with spin–orbit coupling (methods run: r²SCAN, r²SCAN+SOC) used 6.4 vCPU-minutes.", "A calculation may also rest on runs that weren't added for it."]}}